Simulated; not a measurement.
{"formula": "Nb2Co3Pt2", "space_group": "C2/m", "property": "orbital make-up of the electronic states", "method": {"name": "r²SCAN, with Löwdin's projections of the states", "program": "our DFT code", "known_error": "In our tests on 61 crystals, our DFT code and VASP agreed within 0.05 eV on a centre and 1 point on a share nine times in ten, but another choice of orbitals often changes a share by 10 to 60% of itself, and typically moves a centre by 0.1 eV, or by 0.3 for an early metal's d and 0.7 for a metal's p."}, "notes": ["Our DFT code projects the states on free atoms' orbitals, made orthogonal by Löwdin's method, and our own script averages over energy, so counts and shares are approximate.", "A shell's centre is the mean energy of the middle 80% of its filled states, over all its element's atoms, and its marks are the means around their 10% and 90% points. Its count includes its share of the bonds, so a formally empty shell has one too.", "Energies are from the Fermi level, and states are counted down to −12 eV, or −17 for Nb 4d. A shell may have gaps between its marks, so its centre is a mean and needn't be a level. Weight in a distant band can pull a mark far out, and the centre too.", "Densities of states are of both spins, and are converged to about 5%, except beside narrow peaks and in dips. Those at the Fermi level are averaged over about 0.1 eV, so beside a steep edge they take in its tail.", "The rest of the states lies in shells that aren't named, such as most elements' outer s, or in no orbital, as between the atoms. Most metals' empty p shells aren't projected on, so their neighbours' counts and shares take in part of that weight.", "These states are calculated without spin–orbit coupling, which would split Pt 5d.", "The remaining notes are on the crystal's structure and ground state.", "r²SCAN puts the magnetic metals Cr, Fe and Co too low in energy beside many of their compounds, so one that has been made can seem unstable, most of all where that element is among its competing phases.", "r²SCAN can give a metal moments that are too large, or that the real one lacks, and can choose the wrong order."], "caution": "The crystal's structure or ground state is in some doubt; see the notes after the results.", "structure": {"cell": {"a": 8.628, "b": 3.755, "c": 6.086, "beta": 98.78}, "sites": [["Nb", "4i", 0.4173, 0, 0.259], ["Co", "2a", 0, 0, 0], ["Co", "4i", 0.2918, 0, 0.8729], ["Pt", "4i", 0.1399, 0, 0.4156]], "relaxed_in": "r²SCAN", "starting_structure": "a calculated one from the Alexandria database"}, "values": {"filled_shells": {"Nb 4d": {"electrons_per_atom": 4.3, "centre_eV": -3.1, "lower_mark_eV": -5.8, "upper_mark_eV": -0.8}, "Co 3d": {"electrons_per_atom": 7.8, "centre_eV": -2.2, "lower_mark_eV": -4.2, "upper_mark_eV": -0.7}, "Pt 5d": {"electrons_per_atom": 8.9, "centre_eV": -4.05, "lower_mark_eV": -5.9, "upper_mark_eV": -1.6}}, "states_at_the_fermi_level_per_eV_per_atom": 0.65, "mean_states_per_eV_per_atom_in_ranges_from_the_fermi_level": {"−1.5 to 0 eV": 1.16, "−0.3 to 0 eV": 0.67, "0 to 0.3 eV": 0.69, "0 to 1.5 eV": 0.77}, "shares_at_the_fermi_level_percent": {"Co 3d": 48, "Nb 4d": 27, "Pt 5d": 10, "the rest": 14}, "states_at_the_fermi_level_per_eV_per_atom_of_its_element": {"Nb 4d": 0.61, "Co 3d": 0.73, "Pt 5d": 0.23}}, "ground_state": {"method": "r²SCAN", "program": "our DFT code", "energy_above_hull_meV_per_atom": 88, "magnetic_order": "ferromagnetic", "kind_of_order_is_decided_in_this_method": false}, "notes_on_the_results": {"notes": ["Within 1.5 eV of the Fermi level the density of states, per eV and atom and averaged over about 0.1 eV, is highest (1.79) at −1.35 eV. Within 1.5 eV of the Fermi level it is lowest (0.64) at +0.40 eV.", "The remaining notes are on the crystal's structure and ground state.", "The magnetic order is undecided, since the lowest states are too close to rank with confidence."]}, "run_times": {"this_property": ["Our DFT code, r²SCAN single point with density of states (7 atoms, 600 k-points, 3,971-point k-mesh for the density of states, spin-polarised): 98 s on 16 vCPUs (AMD EPYC)."]}}